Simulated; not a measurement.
{"formula": "FeCo", "space_group": "Imma", "property": "optical response and colour of a metal", "method": {"name": "r²SCAN", "program": "dft", "known_error": "In our tests on 21 metals, its reflectance near 633 nm missed the measured one by 4 percentage points in the median, but by 19 to 28 in copper, TiN and AuAl₂, and in an earlier test by 38 in VN."}, "notes": ["The spectrum is that of independent particles, without local fields or spin–orbit coupling. The free electrons' damping isn't calculated, but taken as 0.1 eV. The transitions between bands are smeared by 0.1 eV, and their lifetimes, which would smooth peaks and dips, are left out.", "A reflectance is a flat surface's at normal incidence, and the colour is that of its mirror reflection in daylight. They and ε are means over polarisations. The film is free-standing and has that mean ε, and the sunlight is AM1.5G. The sphere is far smaller than the wavelength, and a value for a range is a mean over photon energy. The dip is the lowest clear local minimum from 390 to 750 nm, and its place is only rough.", "These are the figures of the magnetic order that is given, and can change much with that order. The plasma energy and colour can be far off if the moments are false.", "The lowest plasmon is taken as the first energy at which ε₁ rises through zero with an ε₂ under 2, or under 5 if that zero is sharp. The strongest peak of energy loss can lie far higher. Over 8 eV ε₁ often grazes zero, so the plasmon can be many eV wide, and another zero could have counted. Its energy hasn't been tested against measurement.", "The remaining notes are on the crystal's structure and ground state.", "r²SCAN puts the magnetic metals Cr, Fe and Co too low in energy beside many of their compounds, so one that has been made can seem unstable, most of all where that element is among its competing phases.", "r²SCAN can give a metal moments that are too large, or that the real one lacks, and can choose the wrong order."], "values": {"unscreened_plasma_energy_of_free_electrons_eV": 7.26, "least_unscreened_plasma_energy_over_polarisations_eV": 7.15, "polarisation_of_plasmon_and_onset": "none, as they are those of the mean ε", "lowest_plasmon_eV": 8.82, "interband_onset_eV": null, "reflectance_percent": {"450 nm": 49, "550 nm": 49, "633 nm": 51, "650 nm": 51}, "permittivity_at_633_nm": {"ε1": -0.72, "ε2": 16}, "dip_in_reflectance": {"wavelength_nm": 480, "reflectance_percent": 49}, "interband_ε2": {"0.5 eV": 20, "0.75 eV": 16, "1 eV": 16, "1.25 eV": 13, "1.5 eV": 13, "2 eV": 15, "3 eV": 19, "5 eV": 5.0}, "plasmonic_quality_−ε1/ε2_at_633_nm": 0.04, "colour_CIELAB": {"L*": 76, "a*": 1, "b*": 0, "C*": 1}, "sunlight_absorbed_by_an_opaque_piece_percent": 36, "daylight_through_a_10_nm_film_percent": 27, "width_of_hyperbolic_range_eV": 0.0, "absorption_of_a_small_sphere_in_water_um2_per_um3": {"400 to 700 nm": 14, "700 to 1350 nm": 6.5}, "mean_interband_ε2_from_800_to_2500_nm": 15}, "structure": {"cell": {"a": 2.826, "b": 4.009, "c": 8.038}, "sites": [["Fe", "4e", 0, 0.25, 0.1222], ["Co", "4e", 0, 0.25, 0.6254]], "relaxed_in": "r²SCAN", "starting_structure": "a calculated one from the Alexandria database"}, "ground_state": {"method": "r²SCAN", "program": "dft", "energy_above_hull_meV_per_atom": 54, "magnetic_order": "ferromagnetic"}, "notes_on_the_results": {"notes": ["The free electrons' plasma energy is 7.26 eV (7.3 along a, 7.2 along b and 7.3 along c). The mean ε₁ first rises through zero at 2.08 eV, but with an ε₂ of 16 that is too damped to count as a plasmon. The lowest zero that is sharp, or has little loss, is the plasmon at 8.82 eV. By axis, the lowest plasmons are: 6.94 eV (a zero at 2.19 eV is too damped) along a, none under 8 eV (a zero at 2.20 eV is too damped) along b and none under 8 eV (a zero at 1.89 eV is too damped) along c.", "Up to 8 eV, the mean ε₂ of the transitions between bands has local peaks of 21 at 3.3 eV and 6.8 at 7.5 eV. It is already over 1 at 0.3 eV, the lowest energy that is looked at, so no onset is given. A clear window, in which it stays under 1 just above the plasmon, is looked for only where the plasmon lies under 5 eV.", "At 633 nm, by axis, ε is −1.8 + 16i along a, −1.2 + 17i along b and 0.81 + 16i along c. Depending on the polarisation, it reflects 52% along a, 52% along b and 49% along c, a contrast of 4 points by the unrounded values.", "The absorption of a small sphere of it in water has no strong, clear peak between 0.5 and 5 eV, but rises to 96 μm² per μm³ by 5 eV. The sphere's plasmon needs ε₁ near −3.5 and a small ε₂.", "From 1.90 eV to 2.20 eV, ε₁ is negative for one polarisation and positive for another, and that is the widest of several such stretches. But to count as hyperbolic it has to be larger in size than ε₂ in both, and no such range is 0.05 eV wide. Within that stretch it comes nearest at 2.01 eV, where ε is −1.3 + 16i along a, −1.2 + 17i along b and 1.4 + 16i along c.", "The remaining notes are on the crystal's structure and ground state.", "The crystal lies 54 meV per atom above another structure of this formula, a measured one (COD 9004229) in space group Pm-3m."]}, "run_times": {"this_property": ["r²SCAN single point with independent-particle optics (4 atoms, 5,184 k-points, 2,592-point k-mesh for the optics, 75 bands, k·p interpolation between the k-points, spin-polarised): 84 s on 16 vCPUs (AMD EPYC)."]}}